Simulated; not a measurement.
{"formula": "U3Np2P2", "space_group": "C2/m", "property": "Bader charges", "method": {"name": "r²SCAN, with Bader's analysis of the density", "program": "our DFT code", "known_error": "In our tests on over 100 crystals, our DFT code's and VASP's mean charges of an element differed by 0.01 e in the median, and by about 0.3 e at most, in perchlorates, where our DFT code's match a calculation with all the electrons."}, "notes": ["Sites are numbered by element in the order of the structure's list, and are given only where an element's atoms differ by 0.05 e or more.", "A Bader charge is not an oxidation state: in a salt it's usually smaller, and in an alloy it also counts how the atoms share the space.", "Our own script averages the atoms' charges, and gives any maximum of the density on a bond between two like atoms of a non-metal or metalloid to those atoms.", "Electrons between the atoms, as in an electride, count as an atom's unless the density has a maximum there.", "The values leave out spin–orbit coupling.", "The remaining notes are on the crystal's structure and ground state.", "A partly filled 5f shell has several states in r²SCAN, and a calculation can end in one that is up to 0.1 eV per atom above the lowest, with another gap and another ranking of the magnetic orders. In our tests, r²SCAN's volumes for metals with moments on uranium, plutonium or americium ran from 6% too small to 15% too large.", "The ground state's moments on uranium and neptunium are the spins alone, without the orbital moments that spin–orbit coupling brings. The real moments on uranium and neptunium, and their order, may be quite different, and in many such metals they vanish.", "DFT can miss strong correlation in the 5f bands of uranium and neptunium, so the real states at the Fermi level may be quite different.", "r²SCAN can give a metal moments that are too large, or that the real one lacks, and can choose the wrong order."], "caution": "The crystal's structure or ground state is in some doubt; see the notes after the results.", "structure": {"cell": {"a": 10.836, "b": 3.78, "c": 6.873, "beta": 101.18}, "sites": [["U", "2a", 0, 0, 0], ["U", "4i", 0.3547, 0, 0.2286], ["Np", "4i", 0.1136, 0, 0.5223], ["P", "4i", 0.3472, 0, 0.7773]], "relaxed_in": "r²SCAN", "starting_structure": "a calculated one from the Alexandria database"}, "values": {"mean_charges_e": {"U": 0.73, "Np": 0.3, "P": -1.39}, "charges_of_unlike_sites_e": {"U1": 0.85, "U2": 0.67}, "mean_basin_volumes_Å3": {"U": 20.5, "Np": 19.0, "P": 19.3}}, "ground_state": {"method": "r²SCAN", "program": "our DFT code", "energy_above_hull_meV_per_atom": 212, "magnetic_order": "antiferromagnetic"}, "notes_on_the_results": {"notes": ["The remaining notes are on the crystal's structure and ground state.", "Spin–orbit coupling takes the ground state's density of states at the Fermi level from 0.81 to 1.41 per eV per atom. So large a change may come from a sharp peak, and is then unreliable."]}, "run_times": {"this_property": ["Our DFT code, r²SCAN single point with Bader charges (14 atoms, 432 k-points, spin-polarised): 2.7 min on 16 vCPUs (Intel Xeon)."]}}